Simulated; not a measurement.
{"material": "amorphous Al₀.₉Nb₀.₁O₁.₆ on 4H-SiC", "family": "amorphous insulators on GaN and silicon carbide", "design": {"channel": "4H-SiC", "host": "Al", "guest": "Nb", "share": 0.1, "nitrogen": 0}, "what": "one cell of amorphous Al₀.₉Nb₀.₁O₁.₆", "formula": "Al41Nb5O74", "method": "Quenched from the melt with the learned potential PET-MAD, which also gave the vibrations, and relaxed with its cell in r²SCAN (our DFT code). The gap with vibrations is from one snapshot, so its difference from the gap at rest is noisy. A gap is at Γ. It passes over one filled level for every 20 anions, and up to as many empty ones that are spread over fewer than ten atoms. The number of empty levels that are passed over is 4 in r²SCAN, 1 in HSE06, and in dielectric-dependent PBE0 1 at rest and 1 in the snapshot. So those four gaps may not all end on the same level. With 1 empty level passed over in each, and the same filled ones, the gaps would be 4.14, 5.26, 6.94 and 6.61 eV. Our DFT code is version 0.2.0, and VASP is version 6.6.1, in our patched build r10. PET-MAD gives forces in two ways, as the gradient of its energy and by a quicker direct prediction, which needn't agree with it. This cell was quenched with the gradient, and the glasses in the method's own check against measurements with the direct forces. The optical permittivity is from r²SCAN in VASP.", "check_against_measurements": {"summary": "Barriers for holes were compared with 18 photoemission values from three groups, mostly of simple oxides on GaN. A change of insulator within one group's values was 0.63 eV off, against 1.03 eV for predicting no change, but among the metal oxides alone it was hardly better than predicting no change. Barriers for electrons failed the same check (1.6 eV off, no better than no change), and oxynitrides, the interface's own dipole and the other properties are unchecked.", "properties": {"barrier for holes": {"bar": "missed, with an error in a change of 0.63 eV, where 0.5 was allowed and predicting no change gives 1.03", "least_change_taken_as_resolved": "0.65 eV"}}, "failed": {"barrier for electrons": "an error in a change of 1.63 eV, against a bar of 0.50 and 1.60 for predicting no change"}}, "known_limit": "Against 12 measured cases on GaN and SiC, ten of this method's conduction edges were within about 0.8 eV, as often high as low. MgO's was about 3 eV too low, and that of an oxide of Al and Ti 1.5 eV too high. So a change in the barrier for electrons between insulators was no better than predicting none.", "caveats": ["By our own rule, a cell is partly crystallised if its cations' strongest Bragg peak is over half a perfect crystal's. Glassy ones have 0.15 to 0.4 of it, and some lie between.", "The hybrid's gaps of these glasses can miss those of real films by about 2 eV either way. Silica's is 9.9 eV against a measured 8.9 (Afanas'ev and Stesmans, 2000), and MgO's barriers on GaN are 2.3 eV for holes and 0.1 for electrons, against a measured 1.2 and 2.8 (Supardan and colleagues, 2019)."], "quench_ps": 13.8, "partly_crystallised": false, "density_g_cm3": 3.194, "optical_permittivity_zz": 2.903, "gap_ev": {"r2scan": 4.301, "hse06": 5.258, "dielectric_dependent_pbe0": 6.942, "dielectric_dependent_pbe0_with_vibrations": 6.614}, "cations": {"Al": {"anions_around": 4.488, "median_bond_angstrom": 1.805}, "Nb": {"anions_around": 5.4, "median_bond_angstrom": 1.911}}, "largest_force_left_ev_angstrom": 0.045, "structure_from_learned_potential": {"lattice_angstrom": [[11.271, 0.0, 0.0], [0.0, 11.271, 0.0], [0.0, 0.0, 11.271]], "sites_fractional": [["O", 0.1491, 0.8133, 0.8826], ["O", 0.6805, 0.6501, 0.3813], ["O", 0.4817, 0.1465, 0.3955], ["O", 0.3088, 0.2994, 0.4971], ["Al", 0.5702, 0.0223, 0.4156], ["O", 0.696, 0.5921, 0.587], ["Al", 0.4042, 0.8817, 0.1328], ["O", 0.5272, 0.4113, 0.4586], ["Al", 0.7593, 0.7041, 0.945], ["O", 0.0182, 0.8926, 0.0362], ["O", 0.2933, 0.6922, 0.4253], ["O", 0.8331, 0.9959, 0.1683], ["Al", 0.9991, 0.7548, 0.8926], ["O", 0.2626, 0.5953, 0.8749], ["Al", 0.7406, 0.8875, 0.7849], ["O", 0.6645, 0.3977, 0.7344], ["Al", 0.6025, 0.0803, 0.648], ["Al", 0.1704, 0.0901, 0.7854], ["Al", 0.9141, 0.5206, 0.8352], ["Al", 0.1795, 0.7178, 0.5253], ["Nb", 0.1114, 0.987, 0.4167], ["O", 0.1263, 0.3216, 0.1036], ["Al", 0.9602, 0.0176, 0.9466], ["Al", 0.8473, 0.3853, 0.2689], ["O", 0.9114, 0.6691, 0.0018], ["Al", 0.8333, 0.6871, 0.3663], ["Al", 0.0411, 0.3367, 0.6862], ["O", 0.6482, 0.815, 0.9079], ["Al", 0.3984, 0.5127, 0.8524], ["O", 0.9808, 0.433, 0.943], ["O", 0.5619, 0.3759, 0.0999], ["Al", 0.1765, 0.3076, 0.4308], ["O", 0.5338, 0.2232, 0.6204], ["O", 0.2628, 0.0182, 0.468], ["O", 0.069, 0.9396, 0.2653], ["O", 0.0432, 0.3514, 0.5225], ["Al", 0.6617, 0.5516, 0.7331], ["Al", 0.5035, 0.7382, 0.6931], ["O", 0.4946, 0.7027, 0.542], ["O", 0.9096, 0.7387, 0.2328], ["O", 0.5186, 0.6035, 0.7748], ["O", 0.023, 0.6285, 0.7986], ["Al", 0.5348, 0.3129, 0.7452], ["Al", 0.9596, 0.2008, 0.478], ["O", 0.9513, 0.4657, 0.1789], ["O", 0.0182, 0.038, 0.8017], ["O", 0.481, 0.6169, 0.2513], ["O", 0.2702, 0.9785, 0.1312], ["O", 0.4367, 0.9768, 0.9855], ["O", 0.1322, 0.4341, 0.3407], ["O", 0.6911, 0.0417, 0.5195], ["Al", 0.0325, 0.4966, 0.4539], ["Nb", 0.5579, 0.5398, 0.1227], ["O", 0.4114, 0.4044, 0.7324], ["O", 0.6494, 0.8027, 0.6733], ["O", 0.574, 0.8595, 0.4126], ["O", 0.9377, 0.0374, 0.4611], ["O", 0.9998, 0.1418, 0.0272], ["O", 0.0937, 0.8448, 0.4964], ["Nb", 0.4436, 0.7361, 0.3725], ["Al", 0.8075, 0.1418, 0.2529], ["Al", 0.6567, 0.7484, 0.5164], ["Nb", 0.6737, 0.4766, 0.4501], ["O", 0.8101, 0.8059, 0.4685], ["Al", 0.1317, 0.4593, 0.1839], ["O", 0.6714, 0.0728, 0.2882], ["Al", 0.2588, 0.8315, 0.7695], ["O", 0.3088, 0.1663, 0.7163], ["O", 0.3087, 0.3697, 0.9079], ["O", 0.3777, 0.2143, 0.0691], ["O", 0.8734, 0.2465, 0.3559], ["O", 0.897, 0.5417, 0.3916], ["O", 0.7657, 0.3614, 0.5235], ["O", 0.8355, 0.9529, 0.6722], ["O", 0.6116, 0.0094, 0.7973], ["O", 0.9304, 0.2059, 0.6363], ["Al", 0.8818, 0.0862, 0.7361], ["Al", 0.2712, 0.6159, 0.0404], ["Al", 0.1636, 0.5869, 0.7431], ["Al", 0.9494, 0.8898, 0.1828], ["O", 0.8594, 0.8083, 0.8541], ["O", 0.8144, 0.0313, 0.8876], ["O", 0.817, 0.2594, 0.922], ["Al", 0.6609, 0.9972, 0.1504], ["Al", 0.6979, 0.1447, 0.89], ["O", 0.4473, 0.5691, 0.0], ["Al", 0.3341, 0.0488, 0.6074], ["O", 0.2298, 0.9647, 0.6973], ["Al", 0.5229, 0.9068, 0.8817], ["O", 0.286, 0.4758, 0.1288], ["O", 0.5594, 0.2386, 0.8812], ["O", 0.0872, 0.599, 0.5485], ["Al", 0.82, 0.9523, 0.5202], ["Al", 0.4588, 0.268, 0.4831], ["O", 0.1191, 0.6107, 0.1196], ["Al", 0.3246, 0.0756, 0.0251], ["O", 0.8254, 0.2696, 0.1559], ["O", 0.5624, 0.8835, 0.1449], ["Nb", 0.939, 0.2947, 0.0256], ["O", 0.7055, 0.4438, 0.2848], ["O", 0.6871, 0.6218, 0.0674], ["O", 0.7361, 0.1723, 0.7261], ["O", 0.6388, 0.1182, 0.0476], ["Al", 0.789, 0.3166, 0.673], ["O", 0.1212, 0.2426, 0.7822], ["O", 0.4782, 0.9994, 0.5914], ["O", 0.2371, 0.7117, 0.6727], ["Al", 0.2702, 0.3196, 0.7596], ["O", 0.9076, 0.4141, 0.7202], ["Al", 0.9642, 0.6186, 0.1349], ["Al", 0.2738, 0.3386, 0.0519], ["O", 0.101, 0.1721, 0.4094], ["O", 0.3012, 0.7723, 0.06], ["O", 0.7702, 0.5857, 0.8386], ["Al", 0.5335, 0.2384, 0.0358], ["O", 0.1691, 0.4364, 0.7059], ["O", 0.4174, 0.8278, 0.7909], ["O", 0.2107, 0.0379, 0.929], ["O", 0.3799, 0.8539, 0.2865], ["Al", 0.1881, 0.8926, 0.0203]]}, "structure_after_r2scan": {"lattice_angstrom": [[11.029, -0.03, 0.052], [-0.03, 11.207, 0.187], [0.052, 0.187, 11.589]], "sites_fractional": [["O", 0.1457, 0.8105, 0.882], ["O", 0.6728, 0.6605, 0.3839], ["O", 0.4855, 0.1592, 0.4044], ["O", 0.3089, 0.308, 0.502], ["Al", 0.5678, 0.0287, 0.4209], ["O", 0.7012, 0.5948, 0.586], ["Al", 0.4066, 0.8721, 0.13], ["O", 0.5326, 0.4211, 0.4665], ["Al", 0.7578, 0.6983, 0.9433], ["O", 0.0212, 0.8958, 0.0411], ["O", 0.2983, 0.6876, 0.429], ["O", 0.8345, 0.0002, 0.1747], ["Al", 0.998, 0.7441, 0.8876], ["O", 0.262, 0.5931, 0.8745], ["Al", 0.7397, 0.883, 0.7825], ["O", 0.6655, 0.3985, 0.7314], ["Al", 0.6041, 0.0814, 0.648], ["Al", 0.173, 0.0888, 0.7843], ["Al", 0.9118, 0.5102, 0.8329], ["Al", 0.1825, 0.7179, 0.5259], ["Nb", 0.1137, 0.9945, 0.4164], ["O", 0.1174, 0.3192, 0.1107], ["Al", 0.9628, 0.0128, 0.9429], ["Al", 0.8404, 0.3807, 0.2595], ["O", 0.9106, 0.6717, 0.0044], ["Al", 0.8306, 0.7002, 0.3659], ["Al", 0.044, 0.3357, 0.679], ["O", 0.6451, 0.808, 0.9035], ["Al", 0.4, 0.5107, 0.8559], ["O", 0.9761, 0.4316, 0.9474], ["O", 0.5654, 0.3698, 0.1005], ["Al", 0.1782, 0.3173, 0.4304], ["O", 0.536, 0.2267, 0.6244], ["O", 0.2656, 0.0286, 0.4704], ["O", 0.0721, 0.9506, 0.2689], ["O", 0.0419, 0.3575, 0.5199], ["Al", 0.663, 0.5538, 0.7298], ["Al", 0.4984, 0.7399, 0.6916], ["O", 0.4928, 0.7061, 0.5453], ["O", 0.9108, 0.7461, 0.2329], ["O", 0.5174, 0.6039, 0.7736], ["O", 0.0216, 0.6214, 0.798], ["Al", 0.5354, 0.3101, 0.748], ["Al", 0.9573, 0.2071, 0.4757], ["O", 0.9483, 0.475, 0.1882], ["O", 0.0198, 0.0337, 0.801], ["O", 0.4815, 0.6128, 0.2483], ["O", 0.2703, 0.9697, 0.1246], ["O", 0.4428, 0.9719, 0.9854], ["O", 0.1315, 0.4428, 0.3392], ["O", 0.6932, 0.0486, 0.5198], ["Al", 0.0296, 0.5049, 0.4506], ["Nb", 0.5552, 0.534, 0.1248], ["O", 0.412, 0.4037, 0.7416], ["O", 0.6495, 0.802, 0.6731], ["O", 0.5698, 0.866, 0.4151], ["O", 0.9406, 0.0419, 0.4634], ["O", 0.0059, 0.1384, 0.0154], ["O", 0.099, 0.8477, 0.4929], ["Nb", 0.4505, 0.7324, 0.3715], ["Al", 0.8049, 0.1395, 0.2561], ["Al", 0.6549, 0.7522, 0.5199], ["Nb", 0.6831, 0.4839, 0.4509], ["O", 0.8093, 0.8129, 0.469], ["Al", 0.1264, 0.4591, 0.1841], ["O", 0.664, 0.0714, 0.2874], ["Al", 0.2535, 0.8321, 0.7668], ["O", 0.3119, 0.1675, 0.7174], ["O", 0.2997, 0.3644, 0.9115], ["O", 0.376, 0.2086, 0.0686], ["O", 0.8676, 0.2467, 0.3534], ["O", 0.8901, 0.5569, 0.4002], ["O", 0.773, 0.3633, 0.5241], ["O", 0.835, 0.9546, 0.6721], ["O", 0.6097, 0.0069, 0.7945], ["O", 0.9346, 0.2037, 0.6319], ["Al", 0.8843, 0.085, 0.7352], ["Al", 0.2735, 0.6108, 0.037], ["Al", 0.1663, 0.5848, 0.7453], ["Al", 0.9565, 0.8982, 0.1845], ["O", 0.8603, 0.8026, 0.8475], ["O", 0.8139, 0.0253, 0.8866], ["O", 0.8115, 0.2544, 0.9242], ["Al", 0.6605, 0.9951, 0.1545], ["Al", 0.6961, 0.1381, 0.8904], ["O", 0.4475, 0.5637, 0.999], ["Al", 0.3337, 0.0543, 0.6075], ["O", 0.2262, 0.9668, 0.6943], ["Al", 0.5198, 0.9019, 0.8792], ["O", 0.2849, 0.469, 0.1265], ["O", 0.5581, 0.2353, 0.8828], ["O", 0.0866, 0.5995, 0.5463], ["Al", 0.8214, 0.9556, 0.524], ["Al", 0.4618, 0.2772, 0.4901], ["O", 0.1198, 0.6114, 0.1158], ["Al", 0.3274, 0.0701, 0.0212], ["O", 0.8249, 0.2659, 0.1546], ["O", 0.5674, 0.875, 0.1464], ["Nb", 0.9364, 0.2866, 0.0221], ["O", 0.7034, 0.4494, 0.2869], ["O", 0.6857, 0.6168, 0.0663], ["O", 0.7385, 0.1724, 0.7285], ["O", 0.6394, 0.1137, 0.0477], ["Al", 0.789, 0.3166, 0.6702], ["O", 0.1186, 0.2405, 0.7798], ["O", 0.4789, 0.0015, 0.5921], ["O", 0.2351, 0.7135, 0.6727], ["Al", 0.2689, 0.319, 0.7659], ["O", 0.9093, 0.4079, 0.7221], ["Al", 0.9626, 0.6266, 0.1377], ["Al", 0.2679, 0.3324, 0.0543], ["O", 0.1019, 0.1821, 0.4071], ["O", 0.3054, 0.7665, 0.0539], ["O", 0.7684, 0.5804, 0.8397], ["Al", 0.5352, 0.2359, 0.0351], ["O", 0.1711, 0.4369, 0.7053], ["O", 0.4135, 0.8279, 0.7892], ["O", 0.2167, 0.0321, 0.9231], ["O", 0.3789, 0.8433, 0.2807], ["Al", 0.1902, 0.886, 0.0158]]}, "run_times": ["r²SCAN and HSE06 on the channel's crystal in our DFT code (8 atoms): 8 s on 16 vCPUs (Intel Xeon).", "melt and quench of the insulator on the channel with PET-MAD, 10 runs (289 atoms): 871 to 1,598 s each on 16 vCPUs (AMD EPYC, Intel Xeon).", "r²SCAN relaxation of the stack in our DFT code, 10 runs (385 atoms): 199 to 617 s each on 16 vCPUs (AMD EPYC, Intel Xeon).", "melt, quench and vibrations of the glass with PET-MAD, on its energy's gradient, 6 runs (120 atoms): 4,209 to 6,207 s each on 4 vCPUs (AMD EPYC).", "r²SCAN relaxation of the glass in our DFT code, 6 runs (120 atoms): 85 to 287 s each on 16 vCPUs (AMD EPYC, Intel Xeon).", "levels of the glass in our DFT code, once with HSE06 and twice with dielectric-dependent PBE0, 6 runs (120 atoms): 135 to 245 s each on 16 vCPUs (AMD EPYC)."]}